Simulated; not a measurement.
{"series": "Exchange of hydroxide, oxide or water for C₂H₄O₂, to give M(V) with 1 × acetate, at a net charge of 0", "what_changes": "the element M", "about": "These values are gathered from the members' own records, and the series may have further members that aren't given here. A pair of members is compared in the methods that have both. The methods disagree on it if two put it in opposite orders, each by more than any stated margin, and it's otherwise too close to tell if one is within that margin. Signs are counted likewise. A percentage is null where the mean size is within the margin. Agreement between methods doesn't show that they're right.", "quantities": [{"quantity": "log₁₀ K of exchange, with 12 outer waters", "methods_and_checks": ["Single points in def2-TZVPD and SMD water, with any CCSD(T) in a local approximation (DLPNO) and near its basis limit, on B3LYP-D4's structures and vibrations of the lowest forms that a learned potential proposed, at 25 °C. Any CCSD(T) has ωB97M-V's outer waters. All methods share their arrangements, which scatter by about 6 kJ/mol a solute, so small differences between members may be chance. We found too few measured constants of this sort to check it. As a rough guide, this is the check of our binding constants. Against 553 binding constants that were measured, or follow from measured constants, ωB97M-V's values with 12 outer waters were 2.5 powers of ten off on average (50% of their mean size), with a mean error of +1.8.", {"for": ["V", "Nb", "Ta"], "about": "The local approximation can err more for a metal's oxo ions than for other species. On seven such reactions it was within 0.04 eV of canonical CCSD(T) for four, and off by 1.0, 2.2 and 2.3 powers of ten for the rest, the last being for HMnO₄'s pKa with no outer waters, which it puts at −2.0 against the canonical −4.3 (about 50% off)."}], "members": [{"member": "V", "note": "[VO(OH)₃] + C₂H₄O₂ ⇌ [VO(C₂H₃O₂)(OH)₂(H₂O)]. Its record lists a doubt.", "ωB97M-V": -2.1, "PBE0-D3(BJ)": -5.2, "r²SCAN-D4": -3.2}, {"member": "Nb", "note": "[NbO(OH)₃(H₂O)₂] + C₂H₄O₂ ⇌ [NbO(C₂H₃O₂)(OH)₂(H₂O)₂] + H₂O.", "ωB97M-V": 3.0, "r²SCAN-D4": 2.5, "CCSD(T)": 3.1}, {"member": "Mo", "note": "[MoO(OH)₃(H₂O)] + C₂H₄O₂ ⇌ [MoO(C₂H₃O₂)(OH)₂(H₂O)₂].", "ωB97M-V": 3.7, "PBE0-D3(BJ)": 1.5, "r²SCAN-D4": 2.1}, {"member": "Ta", "note": "[TaO(OH)₃(H₂O)₂] + C₂H₄O₂ ⇌ [Ta(C₂H₃O₂)(OH)₄(H₂O)] + H₂O.", "ωB97M-V": 1.9, "PBE0-D3(BJ)": 3.0, "r²SCAN-D4": 2.5}, {"member": "W", "note": "[WO(OH)₃(H₂O)₂] + C₂H₄O₂ ⇌ [WO(C₂H₃O₂)(OH)₂(H₂O)₂] + H₂O.", "ωB97M-V": 3.3, "r²SCAN-D4": 2.0}]}, {"quantity": "log₁₀ K of exchange, with no outer waters", "methods_and_checks": ["Single points in def2-TZVPD and SMD water, with any CCSD(T) in a local approximation (DLPNO) and near its basis limit, on B3LYP-D4's structures and vibrations of the lowest forms that a learned potential proposed, at 25 °C. Each species' form was chosen by ωB97M-V, allowing for outer waters, and so needn't be its lowest without them, or in another method. We found too few measured constants of this sort to check it. As a rough guide, this is the check of our binding constants. Against 553 binding constants that were measured, or follow from measured constants, ωB97M-V's values with no outer waters were 9.3 powers of ten off on average (185% of their mean size), with a mean error of +9.3.", {"for": ["V", "Nb", "Ta"], "about": "The local approximation can err more for a metal's oxo ions than for other species. On seven such reactions it was within 0.04 eV of canonical CCSD(T) for four, and off by 1.0, 2.2 and 2.3 powers of ten for the rest, the last being for HMnO₄'s pKa with no outer waters, which it puts at −2.0 against the canonical −4.3 (about 50% off)."}], "members": [{"member": "V", "note": "[VO(OH)₃] + C₂H₄O₂ ⇌ [VO(C₂H₃O₂)(OH)₂(H₂O)]. Its record lists a doubt.", "ωB97M-V": -3.7, "PBE0-D3(BJ)": -5.2, "r²SCAN-D4": -2.6, "LC-ωPBE-D3(BJ)": -4.7}, {"member": "Nb", "note": "[NbO(OH)₃(H₂O)₂] + C₂H₄O₂ ⇌ [NbO(C₂H₃O₂)(OH)₂(H₂O)₂] + H₂O.", "ωB97M-V": 2.0, "r²SCAN-D4": 2.7, "LC-ωPBE-D3(BJ)": 2.5, "CCSD(T)": 2.1}, {"member": "Mo", "note": "[MoO(OH)₃(H₂O)] + C₂H₄O₂ ⇌ [MoO(C₂H₃O₂)(OH)₂(H₂O)₂].", "ωB97M-V": -0.1, "PBE0-D3(BJ)": -0.6, "LC-ωPBE-D3(BJ)": -0.4}, {"member": "Ta", "note": "[TaO(OH)₃(H₂O)₂] + C₂H₄O₂ ⇌ [Ta(C₂H₃O₂)(OH)₄(H₂O)] + H₂O.", "ωB97M-V": 4.5, "PBE0-D3(BJ)": 5.1, "r²SCAN-D4": 5.4, "LC-ωPBE-D3(BJ)": 5.2}, {"member": "W", "note": "[WO(OH)₃(H₂O)₂] + C₂H₄O₂ ⇌ [WO(C₂H₃O₂)(OH)₂(H₂O)₂] + H₂O.", "ωB97M-V": 2.9, "PBE0-D3(BJ)": 3.5, "r²SCAN-D4": 3.4, "LC-ωPBE-D3(BJ)": 3.3}]}, {"quantity": "the product's shortest bond from the centre to that ligand, in Å", "methods_and_checks": ["B3LYP-D4 in C-PCM water, with no outer waters. Each species' form was chosen by ωB97M-V, allowing for outer waters, and so needn't be its lowest without them, or in another method."], "members": [{"member": "V", "note": "In [VO(C₂H₃O₂)(OH)₂(H₂O)].", "B3LYP-D4": 2.108}, {"member": "Nb", "note": "In [NbO(C₂H₃O₂)(OH)₂(H₂O)₂].", "B3LYP-D4": 2.079}, {"member": "Mo", "note": "In [MoO(C₂H₃O₂)(OH)₂(H₂O)₂].", "B3LYP-D4": 2.064}, {"member": "Ta", "note": "In [Ta(C₂H₃O₂)(OH)₄(H₂O)].", "B3LYP-D4": 2.101}, {"member": "W", "note": "In [WO(C₂H₃O₂)(OH)₂(H₂O)₂].", "B3LYP-D4": 2.088}]}]}